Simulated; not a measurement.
{"formula": "Ag2PbSiF8", "space_group": "P2/m", "property": "spin–orbit splittings at the band edges", "method": {"name": "r²SCAN with spin–orbit coupling", "program": "dft", "known_error": "In our tests on 11 semiconductors with no atom heavier than tellurium, r²SCAN's split-off energies were typically 5% under the measured ones (in Carrier and Wei, arXiv:cond-mat/0403409), while its gaps are usually too narrow, and its spin splittings have had only one test against measurement (Sakano et al., arXiv:1205.3005)."}, "notes": ["The bands, and so the gap, were made self-consistent with spin–orbit coupling, with no atom moved.", "The crystal has an inversion, which with time reversal keeps every level twofold, so no band's spins are split.", "Coordinates of k are in the reciprocal axes of the conventional cell.", "The remaining notes are on the crystal's structure and ground state.", "r²SCAN puts Cu's and Ag's filled d levels too high, so such a compound's gap is typically 1 to 2 eV too narrow, and can close.", "With spin–orbit coupling a gap in r²SCAN is usually too narrow, so it needn't be nearer the real one than the gap without."], "structure": {"cell": {"a": 4.373, "b": 7.19, "c": 5.488, "beta": 97.59}, "sites": [["Ag", "2i", 0, 0.2631, 0], ["Pb", "1g", 0.5, 0, 0.5], ["Si", "1h", 0.5, 0.5, 0.5], ["F", "2m", -0.021, 0, 0.2547], ["F", "2n", 0.1654, 0.5, 0.3115], ["F", "4o", 0.3741, 0.3287, 0.678]], "relaxed_in": "r²SCAN", "starting_structure": "a calculated one from the Alexandria database"}, "values": {"r²SCAN_gap_without_the_coupling_eV": 2.38, "r²SCAN_gap_with_the_coupling_eV": 2.15, "valence_top_at": "Γ", "conduction_bottom_at": "zone-boundary point k = (0, 0, 0.5)", "valence_spin_splitting_meV": 0, "valence_spin_splitting_coefficient_α_eV_Å": 0, "conduction_spin_splitting_meV": 0, "conduction_spin_splitting_coefficient_α_eV_Å": 0}, "ground_state": {"method": "r²SCAN", "program": "dft", "energy_above_hull_meV_per_atom": 55, "magnetic_order": "none"}, "notes_on_the_results": {"notes": ["Without the coupling, neither edge is a threefold level that lies clear of the other bands, so no split-off energy is given."]}, "run_times": {"this_property": ["r²SCAN+SOC single point with band energies (12 atoms, 60 k-points, with a search for the band edges over many further k-points): 15 s on 16 vCPUs (Intel Xeon)."]}}